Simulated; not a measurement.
{"formula": "IrCuGa", "space_group": "P-6m2", "property": "Mössbauer parameters", "of": {"nucleus": "193Ir"}, "method": {"name": "r²SCAN", "program": "dft", "known_error": "These runs use's own PAW data, which differ from the ground state's."}, "notes": ["Spin–orbit coupling is left out, which can move the gradients at and beside Ir. In our tests it moved some heavy elements' by next to nothing, and Bi's in Bi₂Se₃ by over half."], "structure": {"cell": {"a": 4.068, "c": 2.77}, "sites": [["Ir", "1a", 0, 0, 0], ["Cu", "1d", "1/3", "2/3", 0.5], ["Ga", "1f", "2/3", "1/3", 0.5]], "relaxed_in": "r²SCAN", "starting_structure": "a calculated one from the Alexandria database"}, "values": {"sites": {"Ir": {"isomer_shift_mm_per_s": -0.96, "quadrupole_splitting_mm_per_s": -2.91, "Vzz_1e21_V_per_m2": -18.9, "asymmetry": 0, "Vzz_axis": "along c (towards a neighbouring Ir)"}}}, "ground_state": {"method": "r²SCAN", "program": "dft", "energy_above_hull_meV_per_atom": 108, "magnetic_order": "none"}, "notes_on_the_results": {"notes": ["The parameters are for atoms at rest. Velocities are for the γ ray of 73 keV. The splitting has the sign of eQVzz, for the ground level's tabulated quadrupole moment Q of +751 mb (Stone, IAEA, INDC(NDS)-0833, 2021).", "By Löwdin's projections in the DFT code, Ir's d orbitals hold 8.19 electrons, and dxy + dx²−y² − (dxz + dyz)/2 − dz² is +0.19, with z along the axis of Vzz. These counts move charge from anions to cations, so they compare only between sites with like neighbours, and to about 0.03 electron. A positive imbalance makes Vzz more positive, but uneven p orbitals, which aren't counted, often outweigh it.", "The isomer shift is against Ir metal, from the density at the nucleus by a straight line that is fitted to the measured shifts of 7 sites. So few sites make the known error itself unsure, and five of them are complex ions, which we calculated in salts of our own choice.", "The remaining notes are on the crystal's structure and ground state.", "The crystal's relaxation began in space group P3m1 with 3 atoms in the primitive cell, and ended within 0.03 Å of the higher symmetry of space group P-6m2."]}, "run_times": {"this_property": ["r²SCAN single point with electric field gradients (3 atoms, 31,360 k-points): 1.9 min on 4 vCPUs (Intel Xeon).", "r²SCAN single point with electric field gradients on a coarser k-mesh as a check (3 atoms, 11,600 k-points): 25 s on 4 vCPUs (Intel Xeon).", "r²SCAN single point (3 atoms, 6,144 k-points): 24 s on 4 vCPUs (Intel Xeon).", "Together these used 11 vCPU-minutes."]}}